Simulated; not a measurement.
{"formula": "Mg5PdPt6", "space_group": "Immm", "property": "Bader charges", "method": {"name": "r²SCAN, with Bader's analysis of the density", "program": "our DFT code", "known_error": "In our tests on over 100 crystals, our DFT code's and VASP's mean charges of an element differed by 0.01 e in the median, and by about 0.3 e at most, in perchlorates, where our DFT code's match a calculation with all the electrons."}, "notes": ["Sites are numbered by element in the order of the structure's list, and are given only where an element's atoms differ by 0.05 e or more.", "A Bader charge is not an oxidation state: in a salt it's usually smaller, and in an alloy it also counts how the atoms share the space.", "Our own script averages the atoms' charges, and gives any maximum of the density on a bond between two like atoms of a non-metal or metalloid to those atoms.", "Electrons between the atoms, as in an electride, count as an atom's unless the density has a maximum there.", "The values leave out spin–orbit coupling."], "values": {"mean_charges_e": {"Mg": 1.63, "Pd": -0.32, "Pt": -1.3}, "charges_of_unlike_sites_e": {"Pt1": -1.23, "Pt2": -1.34}, "mean_basin_volumes_Å3": {"Mg": 5.1, "Pd": 16.8, "Pt": 23.7}}, "structure": {"cell": {"a": 4.076, "b": 7.415, "c": 12.212}, "sites": [["Mg", "2a", 0, 0, 0], ["Mg", "4i", 0, 0, 0.3468], ["Mg", "4j", 0.5, 0, 0.1716], ["Pd", "2d", 0.5, 0, 0.5], ["Pt", "4h", 0, 0.2649, 0.5], ["Pt", "8l", 0, 0.2429, 0.1675]], "relaxed_in": "r²SCAN", "starting_structure": "a calculated one from the Alexandria database"}, "ground_state": {"method": "r²SCAN", "program": "our DFT code", "energy_above_hull_meV_per_atom": 2, "magnetic_order": "none"}, "run_times": {"this_property": ["Our DFT code, r²SCAN single point with Bader charges (12 atoms, 480 k-points): 36 s on 4 vCPUs (AMD EPYC)."]}}